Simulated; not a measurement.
{"formula": "NaAgGa2S4", "space_group": "I-4", "property": "refractive index and optical absorption", "method": {"name": "r²SCAN by independent particles, moved to HSE06's gap, without excitons, local fields, phonons or spin–orbit coupling", "program": "dft", "known_error": "In our tests on 54 crystals with direct gaps over 1.2 eV, it missed the refractive index measured below the gap by 3% on average, while Abbe numbers were about a quarter too high, and absorption near the edge was often only half the measured."}, "notes": ["The onsets share the error of HSE06's gap. In our tests on 80 compounds of Cu or Ag, HSE06 missed the measured gap by 0.35 eV on average, and was usually too narrow.", "The remaining notes are on the crystal's structure and ground state.", "r²SCAN puts Cu's and Ag's filled d levels too high, so such a compound's gap is typically 0.6 to 1.1 eV too narrow, and can close."], "structure": {"cell": {"a": 5.988, "c": 9.918}, "sites": [["Na", "2a", 0, 0, 0], ["Ag", "2c", 0, 0.5, 0.25], ["Ga", "2b", 0, 0, 0.5], ["Ga", "2d", 0, 0.5, 0.75], ["S", "8g", 0.1998, 0.2426, 0.629]], "relaxed_in": "r²SCAN", "starting_structure": "a calculated one from the Open Quantum Materials Database"}, "values": {"refractive_index_at_long_wavelengths": 2.25, "electronic_permittivity": 5.05, "refractive_index_at_589_nm": 2.36, "refractive_index_at_589_nm_by_polarisation": {"across c": 2.38, "along c": 2.31}, "birefringence_at_long_wavelengths": 0.065, "birefringence_at_589_nm": 0.067, "abbe_number": 14, "onset_of_direct_absorption_at_1_per_μm_eV": 3.07, "onset_above_band_gap_eV": 0.13, "onset_of_direct_absorption_at_10_per_μm_eV": 3.93, "direct_absorption_at_589_nm_per_μm": 0, "efficiency_of_an_ideal_solar_cell_0.5_μm_thick_by_direct_absorption_percent": 3.9}, "ground_state": {"method": "r²SCAN", "program": "dft", "energy_above_hull_meV_per_atom": 11, "magnetic_order": "none"}, "notes_on_the_results": {"notes": ["Every transition is moved up by 0.66 eV, which makes the least direct gap 2.94 eV, as in HSE06. That is also its band gap.", "The transition across r²SCAN's least direct gap, at Γ, is allowed: its Kane energy 2|p|²/m is 2.31 eV, as a mean over polarisations (0.00 across c and 6.9 along c).", "Some polarisation reaches 1 per μm at 2.96 eV, and at 3.29 eV all of them do, a spread of 0.33 eV. By axis, it is first reached at 3.29 eV across c and 2.96 eV along c.", "Up to 10 eV, the mean ε₂, smoothed by 0.1 eV, has peaks of 3.5 at 4.2 eV and 7.6 at 8.1 eV.", "Sunlight (AM1.5G) offers 2.2 mA/cm² above the band gap of 2.94 eV, of which a film 500 nm thick on a mirror, with no reflection at its front, absorbs 1.6. With only the radiative loss of a perfect absorber with that gap, a film's efficiency would be 3.9%."]}, "run_times": {"this_property": ["HSE06 single point with band energies (8 atoms, 4×4×4 k-mesh, bands at 1 k-point): 14 s on 16 vCPUs (AMD EPYC).", "r²SCAN single point with independent-particle optics (8 atoms, 5×5×5 k-mesh, 73 bands, k·p interpolation between the k-points): 30 s on 4 vCPUs (AMD EPYC).", "r²SCAN single point with independent-particle optics (8 atoms, 5×5×5 k-mesh, 1 k-point for the optics, 14 empty bands): 12 s on 4 vCPUs (AMD EPYC).", "Together these used 6.5 vCPU-minutes."]}}